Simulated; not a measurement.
{"formula": "CoRuIr", "space_group": "Imm2", "property": "relaxed structure and formation energy", "method": {"name": "r²SCAN", "program": "dft", "known_error": "On magnetic metals in our tests, it missed measured formation enthalpies by 0.08 eV per atom and volumes by 2% on average. Its competing phases and elements may have used any of our builds. Put on one zero, their energies agreed within 0.13 meV per atom in nine of ten, but about one magnetic run in fifty ended in another state."}, "notes": ["A learned potential took the relaxation's first steps, and DFT finished it. No distortion of lower symmetry was looked for, except any that an order of spins or orbitals brings, so the crystal may be unstable against one.", "The values with spin–orbit coupling rest on a further run, with no atom moved and the spins started along c. All the others leave it out.", "The hull is built from a list of measured and predicted phases of these elements, in the same method. Most of those were relaxed by a learned potential and then loosely by DFT, which in a few left the potential's cell as it was.", "In our tests the cohesive energies of 22 transition metals missed by 0.4 eV per atom on average, and a compound carries its elements' errors in proportion.", "The states at the Fermi level are averaged over about 0.1 eV.", "The formation energy is relative to ferromagnetic fcc Co (lower in r²SCAN than its usual form), hcp Ru and fcc Ir.", "Our list of phases has no other structure of this formula, so none was compared.", "r²SCAN puts the magnetic metals Cr, Fe and Co too low in energy beside many of their compounds, so one that has been made can seem unstable, most of all where that element is among its competing phases. In our tests, the formation energies of CoSb, Co₂P, Zr₂Co, HfCo₂, FeGe, FeSi and Cr₃Si lay about 0.1 to 0.2 eV per atom above measured ones, but those of Pt's alloys with Cr or Fe (CrPt₃, FePt, FePt₃ and Fe₃Pt) lay about as far below.", "r²SCAN can give a metal moments that are too large, or that the real one lacks, and can choose the wrong order."], "values": {"formation_energy_eV_per_atom": 0.08, "energy_above_hull_meV_per_atom": 114, "cohesive_energy_eV_per_atom": 5.97, "band_gap_eV": 0.0, "states_at_fermi_level_per_eV_per_atom": 1.02, "unenhanced_sommerfeld_coefficient_mJ_per_K2_per_mol_of_atoms": 2.4, "density_g_per_cm3": 15.15, "volume_Å3_per_atom": 12.87, "magnetic_order": "ferromagnetic", "kind_of_order_is_decided_in_this_method": true, "net_moment_μB_per_formula_unit": 1.38, "formation_energy_with_spin_orbit_eV_per_atom": 0.072, "band_gap_with_spin_orbit_eV": 0.0, "states_at_fermi_level_with_spin_orbit_per_eV_per_atom": 1.03, "dimensions_of_bonding": 3, "is_polar": true, "nearest_neighbours_Å": {"Ru–Ir": 2.59, "Co–Ru": 2.61}, "neighbours": {"Co": "5 Ru (4 at 2.61 and 1 at 2.64 Å), 5 Ir (4 at 2.62 and 1 at 2.63 Å) and 2 Co at 2.67 Å [cuboctahedron]", "Ru": "5 Ir (1 at 2.59 and 4 at 2.64 Å), 5 Co (4 at 2.61 and 1 at 2.64 Å) and 2 Ru at 2.67 Å [cuboctahedron]", "Ir": "5 Ru (1 at 2.59 and 4 at 2.64 Å), 5 Co (4 at 2.62 and 1 at 2.63 Å) and 2 Ir at 2.67 Å [cuboctahedron]"}, "lowest_mixture_of_other_formulas": [{"formula": "RuIr", "space_group": "Pmma", "share_of_atoms": 0.667, "formation_energy_eV_per_atom": -0.052, "structure_is_from": "our own calculations"}, {"formula": "Co", "share_of_atoms": 0.333}], "energy_above_that_mixture_meV_per_atom": 114}, "structure": {"cell": {"a": 2.668, "b": 3.68, "c": 7.862}, "sites": [["Co", "2a", 0, 0, 0], ["Ru", "2a", 0, 0, 0.3361], ["Ir", "2a", 0, 0, 0.6659]], "relaxed_in": "r²SCAN", "before_relaxation": {"source": "a calculated one from the Alexandria database", "space_group": "Imm2", "cell": {"a": 2.686, "b": 3.7, "c": 7.915}, "sites": [["Co", "2a", 0, 0, 0], ["Ru", "2a", 0, 0, 0.3369], ["Ir", "2a", 0, 0, 0.6661]]}}, "run_times": {"relaxation_and_ground_state": ["The learned potential PET-OMat, first guess at the structure, which DFT may not use (3 atoms): 10 s on 4 vCPUs (AMD EPYC).", "r²SCAN single point, 9 runs: from 9 s (3 atoms, 960 k-points, light settings) to 61 s (6 atoms, 480 k-points, spin-polarised, light settings) on 4 vCPUs (Intel Xeon), summing to 4.3 min.", "r²SCAN single point, 5 runs (spin-polarised): from 25 s (12 atoms, 240 k-points, light settings) to 1.9 min (12 atoms, 1,600 k-points) on 16 vCPUs (Intel Xeon), summing to 4.4 min.", "r²SCAN relaxation (3 atoms, 960 k-points, spin-polarised, 5 steps): 60 s on 4 vCPUs (Intel Xeon).", "r²SCAN relaxation, 5 runs (spin-polarised): from 14 s (6 atoms, 480 k-points, 5 steps) to 59 s (12 atoms, 240 k-points, 5 steps) on 16 vCPUs (Intel Xeon), summing to 3.4 min.", "r²SCAN single point with band energies (3 atoms, 6,400 k-points, bands at 766 k-points, spin-polarised): 62 s on 16 vCPUs (Intel Xeon).", "r²SCAN single point with density of states (3 atoms, 3,888 k-points, spin-polarised): 12 s on 16 vCPUs (AMD EPYC).", "r²SCAN+SOC single point with density of states (3 atoms, 3,888 k-points): 1.8 min on 16 vCPUs (Intel Xeon).", "Together these used 3.2 vCPU-hours."]}}